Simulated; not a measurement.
{"material": "LaRh₂ on Ga₂AsP(001)", "family": "metallic compounds on III–V and II–VI semiconductors", "design": {"semiconductor": "Ga2AsP", "face": "(001)", "contact": "LaRh2"}, "name": "LaRh₂ on Ga₂AsP(001)", "semiconductor": "Ga2AsP", "semiconductor_face": "(001)", "contact": "LaRh2", "contact_structure": "relaxed from COD 1539384", "contact_space_group": "Fd-3m", "spin": "none, so any magnetic order is left out", "terminating_element": null, "segregated_element": null, "method": "Periodic cells of alternating semiconductor and contact, each with two interfaces and its own orientation of the contact, which takes the strain. The learned potential PET-MAD chose each cell's endings and arrangement. Our DFT code then relaxed all but the semiconductor's middle in r²SCAN (PAW, 480 eV). A barrier joins r²SCAN's Fermi level to the bulk's HSE06 band edges through the electrostatic potential in that middle, with spin–orbit coupling in the valence edge. It and the interface energy are means of the cell's two interfaces. The interface energy is against the bulk semiconductor and the strained contact, whose strain energy is the learned potential's, at the chemical potentials given, which are in the middle of any range that is left free, and against the pure element for any added atoms. That with no reservoir has each cell at the potentials that favour it least, of those that the two crystals allow with the difference between the two mixed elements held as given. A relaxation has settled once its forces are under 0.12 eV/Å and the next step promises under 0.03 eV, or once they are under 0.35 eV/Å and two steps have gained under 0.03 eV.", "check_against_measurements": {"summary": "This method failed its comparison with measurements on such contacts. Against 47 published barriers of cleanly laid contacts on III–V crystals, nearly all pure metals and two on an antimony-covered face, it was 0.30 eV off (root mean square), and 0.19 eV too low on average. The difference between two contacts on one crystal was 0.22 eV off, which is worse than the 0.17 eV of predicting none, though the difference between two semiconductors under one metal did beat that. These compounds, the ordered alloys and interface energies are unchecked. So these values are this method's, and aren't known to be a real contact's.", "properties": {}}, "notes": ["arsenic's chemical potential is against its layers as r²SCAN relaxed them, which lie much further apart than in grey arsenic", "every interface is clean and at 0 K; the search lets the outer 3 to 4 Å of each crystal mix, which for a reactive metal can take up most or all of the contact, as that may be only 11 Å thick", "the search is short and can miss the lowest arrangement, and the barriers have no image lowering or band bending", "the k-mesh is shifted to leave out the zone's centre, so states at a band's very edge aren't sampled; a negative barrier means that the Fermi level lies in the band, and its size is rough", "VASP supplied the band edges' small steps from the k-mesh to the true extrema, and the spin–orbit shift", "the two mixed elements' chemical potentials differ as the energies of formation of GaAs and GaP do, or as nearly as the contact allows", "Ga₂AsP is an ordered crystal, which stands for the alloy with equal parts"], "caution": "Some of these results are doubtful; see the notes after them.", "electron_barrier_eV": 0.91, "hole_barrier_eV": 0.9, "hse06_band_gap_eV": 1.81, "interface_energy_J_per_m2": -0.37, "interface_energy_with_no_reservoir_J_per_m2": 0.51, "values_are": "means over the cells", "cells_without_a_result": 0, "barrier_standard_error_eV": 0.14, "barrier_standard_error_is": "from the 0.14 eV by which such a contact's cells usually scatter", "chemical_potentials_against_the_elements_eV": {"Ga": -0.44, "As": -0.44, "P": -0.59, "La": -1.1, "Rh": -0.55}, "cells": [{"contact_face": "(100)", "contact_strains_percent": [2.8, 2.8], "area_angstrom2": 61.8, "formula": "As20Ga36La19P20Rh29", "electron_barrier_eV": 0.91, "hole_barrier_eV": 0.9, "interface_energy_J_per_m2": -0.37, "rough_electron_barriers_at_the_semiconductors_upper_and_lower_faces_from_the_field_in_its_middle_eV": [0.78, 1.05], "k_mesh": [4, 4, 1], "largest_force_eV_per_angstrom": 0.173, "relaxation_settled": true, "thickest_mixed_layer_angstrom": 3.1, "contact_atoms": 48, "contact_atoms_over_3.6_angstrom_from_the_semiconductors": 23, "structure_from_the_learned_potential": {"lattice_angstrom": [[7.861, 0.0, 0.0], [0.0, 7.861, 0.0], [-0.093, 2.506, 41.457]], "species": ["La", "La", "Rh", "Rh", "Rh", "Rh", "La", "La", "P", "Rh", "P", "P", "P", "Rh", "Ga", "La", "Ga", "La", "Ga", "Ga", "As", "As", "As", "As", "Ga", "Ga", "Ga", "Ga", "P", "P", "P", "P", "Ga", "Ga", "Ga", "Ga", "As", "As", "As", "As", "Ga", "Ga", "Ga", "Ga", "P", "P", "P", "P", "Ga", "Ga", "Ga", "Ga", "As", "As", "As", "As", "Ga", "Ga", "Ga", "Ga", "P", "P", "P", "P", "Ga", "Ga", "Ga", "Ga", "As", "As", "As", "As", "Ga", "Ga", "Ga", "Ga", "P", "P", "P", "P", "Ga", "Ga", "Ga", "La", "Ga", "La", "As", "Rh", "La", "Rh", "As", "As", "As", "Rh", "La", "La", "Rh", "Rh", "Rh", "Rh", "La", "La", "Rh", "Rh", "Rh", "Rh", "La", "La", "Rh", "Rh", "Rh", "Rh", "La", "La", "Rh", "Rh", "Rh", "Rh", "La", "La", "Rh", "Rh", "Rh", "Rh"], "cartesian_positions_angstrom": [[2.061, 2.357, -16.847], [5.87, 6.528, -16.628], [4.895, 1.351, -15.774], [2.979, 7.3, -15.812], [0.979, 5.305, -15.561], [6.808, 3.256, -15.077], [3.989, 4.442, -14.766], [0.203, 0.421, -14.698], [1.132, 3.39, -14.127], [2.784, 1.608, -14.016], [6.988, 5.448, -13.985], [5.403, 1.831, -13.616], [3.444, 7.22, -13.571], [5.732, 7.323, -13.067], [3.43, 2.862, -12.026], [1.654, 5.414, -11.97], [1.943, 0.612, -11.895], [6.045, 4.104, -11.444], [7.384, 0.026, -11.216], [4.346, 7.529, -11.026], [0.036, 2.149, -9.967], [4.058, 1.816, -9.829], [3.922, 5.548, -9.689], [7.759, 5.948, -9.659], [1.974, 1.945, -8.421], [6.04, 2.009, -8.34], [1.933, 5.883, -8.268], [5.828, 5.913, -8.184], [5.894, 0.055, -6.954], [5.9, 3.921, -6.918], [1.969, 7.878, -6.99], [1.96, 3.884, -6.986], [0.0, 0.0, -5.61], [7.861, 3.931, -5.61], [3.93, 7.862, -5.61], [3.93, 3.931, -5.61], [0.0, 1.965, -4.171], [0.0, 5.896, -4.171], [3.93, 1.965, -4.171], [3.93, 5.896, -4.171], [5.896, 1.965, -2.731], [5.896, 5.896, -2.731], [1.965, 1.965, -2.731], [1.965, 5.896, -2.731], [5.896, 0.0, -1.39], [5.896, 3.931, -1.39], [1.965, 7.862, -1.39], [1.965, 3.931, -1.39], [0.0, 0.0, -0.048], [7.861, 3.931, -0.048], [3.93, 7.862, -0.048], [3.93, 3.931, -0.048], [0.0, 1.965, 1.39], [0.0, 5.896, 1.39], [3.93, 1.965, 1.39], [3.93, 5.896, 1.39], [5.896, 1.965, 2.83], [5.896, 5.896, 2.83], [1.965, 1.965, 2.83], [1.965, 5.896, 2.83], [5.896, 0.0, 4.172], [5.896, 3.931, 4.172], [1.965, 7.862, 4.172], [1.965, 3.931, 4.172], [0.0, 0.0, 5.513], [7.861, 3.931, 5.513], [3.93, 7.862, 5.513], [3.93, 3.931, 5.513], [0.065, 1.965, 7.004], [-0.062, 5.899, 6.93], [3.93, 1.966, 6.938], [3.884, 5.89, 6.966], [5.896, 1.944, 8.341], [5.85, 5.801, 8.386], [1.879, 5.926, 8.35], [2.05, 2.043, 8.477], [5.999, 7.844, 9.745], [1.898, 4.065, 9.813], [5.805, 3.824, 9.791], [2.162, 7.83, 9.771], [3.886, 4.569, 11.049], [0.266, 0.453, 11.064], [4.046, 7.168, 11.163], [7.178, 5.551, 11.602], [0.77, 2.858, 11.641], [5.725, 1.786, 12.286], [2.986, 3.001, 12.745], [4.653, 6.103, 13.283], [1.893, 0.558, 13.681], [0.894, 3.77, 14.044], [6.298, 4.261, 14.172], [2.514, 5.644, 14.674], [4.833, 0.08, 14.855], [6.656, 1.756, 14.818], [7.569, 6.722, 15.551], [3.831, 2.999, 15.67], [4.837, 5.832, 16.307], [2.814, -0.073, 16.415], [0.926, 1.879, 16.457], [6.895, 3.882, 16.522], [5.906, 1.058, 17.618], [1.729, 4.795, 17.513], [6.774, 5.875, 18.311], [2.854, 1.884, 18.336], [4.875, 3.916, 18.336], [0.904, -0.038, 18.311], [7.877, 2.862, 19.471], [3.839, 6.806, 19.121], [0.902, 5.877, 20.226], [4.832, 1.904, 20.187], [2.876, 3.89, 20.16], [6.821, -0.061, 20.243], [1.883, 0.75, 21.195], [5.841, 4.949, 21.081], [2.932, 5.856, 22.026], [6.794, 1.939, 22.08], [0.895, 3.896, 22.053], [4.873, -0.064, 22.081], [3.851, 2.877, 22.754], [7.643, 6.833, 23.194], [4.89, 5.856, 23.97], [0.902, 1.871, 23.888], [6.801, 3.906, 23.948], [2.876, -0.045, 23.929]]}, "structure_relaxed_in_r2scan": {"lattice_angstrom": [[7.861, 0.0, 0.0], [0.0, 7.861, 0.0], [-0.149, 2.479, 41.536]], "species": ["La", "La", "Rh", "Rh", "Rh", "Rh", "La", "La", "P", "Rh", "P", "P", "P", "Rh", "Ga", "La", "Ga", "La", "Ga", "Ga", "As", "As", "As", "As", "Ga", "Ga", "Ga", "Ga", "P", "P", "P", "P", "Ga", "Ga", "Ga", "Ga", "As", "As", "As", "As", "Ga", "Ga", "Ga", "Ga", "P", "P", "P", "P", "Ga", "Ga", "Ga", "Ga", "As", "As", "As", "As", "Ga", "Ga", "Ga", "Ga", "P", "P", "P", "P", "Ga", "Ga", "Ga", "Ga", "As", "As", "As", "As", "Ga", "Ga", "Ga", "Ga", "P", "P", "P", "P", "Ga", "Ga", "Ga", "La", "Ga", "La", "As", "Rh", "La", "Rh", "As", "As", "As", "Rh", "La", "La", "Rh", "Rh", "Rh", "Rh", "La", "La", "Rh", "Rh", "Rh", "Rh", "La", "La", "Rh", "Rh", "Rh", "Rh", "La", "La", "Rh", "Rh", "Rh", "Rh", "La", "La", "Rh", "Rh", "Rh", "Rh"], "cartesian_positions_angstrom": [[2.134, 2.36, -16.914], [5.924, 6.483, -16.655], [4.962, 1.38, -15.702], [3.027, 7.278, -15.813], [0.996, 5.317, -15.655], [6.872, 3.251, -15.129], [4.005, 4.479, -14.772], [0.234, 0.391, -14.742], [1.192, 3.442, -14.214], [2.708, 1.594, -14.092], [7.019, 5.444, -13.995], [5.58, 1.853, -13.608], [3.426, 7.234, -13.553], [5.701, 7.314, -13.109], [3.477, 2.811, -12.108], [1.669, 5.349, -12.007], [1.915, 0.581, -11.951], [6.042, 4.157, -11.485], [7.384, 0.009, -11.226], [4.397, 7.563, -11.007], [-0.018, 2.138, -9.951], [4.032, 1.852, -9.826], [3.923, 5.572, -9.69], [7.779, 5.929, -9.666], [1.941, 1.949, -8.436], [6.01, 2.007, -8.328], [1.944, 5.892, -8.264], [5.842, 5.906, -8.196], [5.891, 0.047, -6.946], [5.896, 3.921, -6.912], [1.966, 7.886, -6.983], [1.958, 3.887, -6.978], [0.0, 0.0, -5.61], [7.861, 3.931, -5.61], [3.93, 7.862, -5.61], [3.93, 3.931, -5.61], [0.0, 1.965, -4.171], [0.0, 5.896, -4.171], [3.93, 1.965, -4.171], [3.93, 5.896, -4.171], [5.896, 1.965, -2.731], [5.896, 5.896, -2.731], [1.965, 1.965, -2.731], [1.965, 5.896, -2.731], [5.896, 0.0, -1.39], [5.896, 3.931, -1.39], [1.965, 7.862, -1.39], [1.965, 3.931, -1.39], [0.0, 0.0, -0.048], [7.861, 3.931, -0.048], [3.93, 7.862, -0.048], [3.93, 3.931, -0.048], [0.0, 1.965, 1.39], [0.0, 5.896, 1.39], [3.93, 1.965, 1.39], [3.93, 5.896, 1.39], [5.896, 1.965, 2.83], [5.896, 5.896, 2.83], [1.965, 1.965, 2.83], [1.965, 5.896, 2.83], [5.896, 0.0, 4.172], [5.896, 3.931, 4.172], [1.965, 7.862, 4.172], [1.965, 3.931, 4.172], [0.0, 0.0, 5.513], [7.861, 3.931, 5.513], [3.93, 7.862, 5.513], [3.93, 3.931, 5.513], [0.084, 1.964, 6.999], [-0.065, 5.899, 6.928], [4.005, 1.969, 6.923], [3.907, 5.888, 6.963], [5.942, 1.956, 8.395], [5.866, 5.822, 8.422], [1.885, 5.935, 8.33], [2.117, 2.016, 8.418], [5.974, 7.851, 9.761], [1.954, 4.023, 9.698], [5.861, 3.852, 9.844], [2.163, 7.838, 9.719], [3.853, 4.536, 11.042], [0.252, 0.495, 10.971], [3.976, 7.164, 11.198], [7.06, 5.662, 11.811], [0.718, 2.921, 11.468], [5.732, 1.793, 12.378], [2.895, 2.972, 12.72], [4.6, 6.157, 13.312], [1.661, 0.661, 13.811], [0.694, 3.934, 13.772], [6.181, 4.255, 14.353], [2.387, 5.675, 14.691], [4.742, 0.064, 14.946], [6.577, 1.73, 14.931], [7.512, 6.686, 15.781], [3.692, 3.021, 15.692], [4.782, 5.807, 16.369], [2.785, -0.049, 16.502], [0.862, 1.873, 16.578], [6.786, 3.852, 16.651], [5.818, 1.063, 17.738], [1.723, 4.809, 17.617], [6.735, 5.873, 18.42], [2.83, 1.875, 18.41], [4.777, 3.93, 18.424], [0.905, -0.05, 18.415], [7.846, 2.86, 19.506], [3.794, 6.782, 19.275], [0.884, 5.855, 20.279], [4.802, 1.906, 20.269], [2.825, 3.849, 20.255], [6.8, -0.046, 20.306], [1.839, 0.793, 21.26], [5.834, 4.919, 21.176], [2.942, 5.834, 22.1], [6.763, 1.965, 22.153], [0.848, 3.882, 22.112], [4.852, -0.079, 22.148], [3.867, 2.831, 22.843], [7.654, 6.815, 23.221], [4.89, 5.887, 24.093], [0.874, 1.893, 23.958], [6.826, 3.928, 24.066], [2.87, -0.091, 23.997]]}}], "notes_on_the_results": {"notes": ["in cell 1 the two interfaces together are rich in the semiconductor's anions, as the search could choose among a face's endings and add atoms; a real contact with fewer to draw on could have another barrier", "in its cell the two crystals have mixed, so the interface isn't abrupt: the barrier there is that of the mixed layer found, and not of the contact's own crystal and face, and the interface energy includes the heat of that reaction, as far as this thin cell and short search let it go", "the search could add or remove atoms at the chemical potentials given, as if from a reservoir, and the interface energy includes what that gained; had the two crystals been their only source, with pure elements left over or the alloy's proportions shifted, the same cells would give 0.51 J/m², or less if those elements reacted in turn", "along (001) this ordered alloy is a stack of pure planes, and the search tried only three of each face's four endings, so which parent compound's layer meets the contact, and a surplus of up to a plane, may come from that limit or from only a slight preference"]}, "run_times": ["structure search with the learned potential PET-MAD, 2 runs (124 to 147 atoms): 466 to 709 s each on 16 vCPUs (AMD EPYC).", "r²SCAN relaxation in our DFT code (124 atoms): 330 s on 16 vCPUs (Intel Xeon).", "r²SCAN single point in our DFT code (124 atoms): 1,164 s on 16 vCPUs (AMD EPYC)."]}